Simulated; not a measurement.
{"formula": "MgTi2O5", "space_group": "P2_1", "property": "spin–orbit splittings at the band edges", "method": {"name": "r²SCAN with spin–orbit coupling", "program": "dft", "known_error": "In our tests on 11 semiconductors with no atom heavier than tellurium, r²SCAN's split-off energies were typically 5% under the measured ones (in Carrier and Wei, arXiv:cond-mat/0403409), while its gaps are usually too narrow, and its spin splittings have had only one test against measurement (Sakano et al., arXiv:1205.3005)."}, "notes": ["The bands, and so the gap, were made self-consistent with spin–orbit coupling, with no atom moved.", "Coordinates of k are in the reciprocal axes of the conventional cell.", "The remaining notes are on the crystal's structure and ground state.", "In a wide-gap oxide of Ti, V, Nb, Ta, Mo or W, the gap in r²SCAN is typically 0 to 15% below the measured edge of absorption, by our tests."], "structure": {"cell": {"a": 5.215, "b": 9.976, "c": 10.534, "beta": 96.55}, "sites": [["Mg", "2a", 0.0117, 0.0009, 0.3967], ["Mg", "2a", 0.2316, 0.817, 0.9525], ["Mg", "2a", 0.3398, 1, 0.7331], ["Ti", "2a", 0.1024, 0.3174, 0.3765], ["Ti", "2a", 0.1094, 0.6823, 0.3776], ["Ti", "2a", 0.2237, 0.1882, 0.9571], ["Ti", "2a", 0.3194, 0.4984, 0.9359], ["Ti", "2a", 0.4449, 0.3125, 0.711], ["Ti", "2a", 0.4452, 0.6927, 0.7101], ["O", "2a", 0.0289, 0.0034, 0.5911], ["O", "2a", 0.0713, 0.6267, 0.9827], ["O", "2a", 0.0979, 0.3662, 0.9835], ["O", "2a", 0.1387, 0.1807, 0.7741], ["O", "2a", 0.1482, 0.8183, 0.7633], ["O", "2a", 0.1795, 0.3147, 0.5664], ["O", "2a", 0.1919, 0.6857, 0.5622], ["O", "2a", 0.2603, 0.1397, 0.3515], ["O", "2a", 0.2624, 0.8644, 0.3486], ["O", "2a", 0.2878, 0.5032, 0.7497], ["O", "2a", 0.4044, 0.3659, 0.3159], ["O", "2a", 0.4051, 0.0079, 0.9306], ["O", "2a", 0.4137, 0.6377, 0.3186], ["O", "2a", 0.4787, 0.1816, 0.1059], ["O", "2a", 0.4902, 0.8202, 0.1088]], "relaxed_in": "r²SCAN", "starting_structure": "a calculated one from the Materials Project"}, "values": {"r²SCAN_gap_without_the_coupling_eV": 3.4, "r²SCAN_gap_with_the_coupling_eV": 3.4, "valence_top_at": "Γ", "conduction_bottom_at": "near k = (0.42, 0, −0.42)", "valence_spin_splitting_meV": 0, "valence_spin_splitting_coefficient_α_eV_Å": "under 0.05", "conduction_spin_splitting_meV": 0, "conduction_spin_splitting_coefficient_α_eV_Å": "under 0.05"}, "measured": ["Measured on MgTi2O5 (Cmcm): band gap 3.6 eV (298 K).", "Measured on MgTi2O5 (pseudobrookite, Cmcm): band gap 3.4 eV.", "Measured on MgTi2O5 (alloy, Cmcm): band gap 3.4 eV."], "ground_state": {"method": "r²SCAN", "program": "dft", "energy_above_hull_meV_per_atom": 0, "magnetic_order": "none"}, "notes_on_the_results": {"notes": ["Without the coupling, neither edge is a threefold level that lies clear of the other bands, so no split-off energy is given.", "Spins at the valence edge: the band's two branches lie within 1 meV of each other. Near Γ they have no splitting that is linear in k, or one with a coefficient under 0.05 eV Å. The fit gives about 0.015, which is too small to be resolved here.", "Spins at the conduction edge: the band's two branches lie within 1 meV of each other. Near the zone-boundary point k = (0.5, 0, −0.5) they have no splitting that is linear in k, or one with a coefficient under 0.05 eV Å."]}, "run_times": {"this_property": ["r²SCAN+SOC single point with band energies (48 atoms, 20 k-points, with a search for the band edges over many further k-points): 5.2 min on 16 vCPUs (AMD EPYC)."]}}